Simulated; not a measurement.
{"formula": "Cu2InBSe4", "space_group": "I-4", "property": "Seebeck coefficient against doping and temperature", "of": {"carriers": "electrons"}, "method": {"name": "Boltzmann equation at a constant relaxation time, on HSE06's bands with spin–orbit coupling, as our own script fitted them to its levels and r²SCAN's", "program": "The DFT code and BoltzTraP2 26.3.1", "known_error": "In our tests on 16 doped crystals with gaps under 1 eV in r²SCAN, it missed 66 measured coefficients by 20 μV/K in the median, and nine in ten by under 70."}, "notes": ["BoltzTraP2 interpolated the bands from 283 k-points that symmetry leaves distinct, and misses further points near the edges by about 2 meV.", "Each mass is that of one parabolic band with as many electrons and the same conductivity or Seebeck coefficient.", "The values without an axis are for grains of all orientations side by side.", "While one sign of carrier conducts, the coefficient depends on how the relaxation time changes with energy, and not on its length. The second set of values has scattering in proportion to the density of states, which in doped crystals missed measurements by more, nearly always falling short, and sometimes had the wrong sign.", "Doping only moves the Fermi level in the static crystal's bands, which is crude at 10²¹ per cm³. Phonon drag and polarons are left out, and whether the crystal can be so doped or so heated isn't calculated.", "The remaining notes are on the crystal's structure and ground state.", "r²SCAN puts Cu's and Ag's filled d levels too high, so such a compound's gap is typically 0.6 to 1.1 eV too narrow, and can close."], "caution": "Some of these results are doubtful; see the notes after them.", "structure": {"cell": {"a": 5.515, "c": 10.827}, "sites": [["Cu", "2a", 0, 0, 0], ["Cu", "2c", 0, 0.5, 0.25], ["In", "2b", 0, 0, 0.5], ["B", "2d", 0, 0.5, 0.75], ["Se", "8g", 0.2059, 0.2615, 0.8579]], "relaxed_in": "r²SCAN", "starting_structure": "a calculated one from the Open Quantum Materials Database"}, "values": {"net_doping_per_cm3": [1e+18, 1e+19, 1e+20, 1e+21], "seebeck_coefficient_microvolt_per_K": {"300 K": [-248, -91, -27, null], "600 K": [-339, -160, -63, null], "900 K": [-402, -215, -101, null]}, "seebeck_coefficient_with_scattering_by_density_of_states_microvolt_per_K": {"300 K": [-197, -54, 7, null], "600 K": [-281, -106, 7, null], "900 K": [-333, -147, -5, null]}, "seebeck_coefficient_by_axis_microvolt_per_K": {"a": {"300 K": [-248, -91, -28, null], "600 K": [-340, -160, -64, null], "900 K": [-402, -216, -103, null]}, "c": {"300 K": [-248, -91, -27, null], "600 K": [-339, -159, -62, null], "900 K": [-400, -214, -97, null]}}, "conductivity_over_relaxation_time_1e18_per_ohm_m_s": {"300 K": [0.18, 1.7, 11, null], "600 K": [0.17, 1.6, 11, null], "900 K": [0.15, 1.4, 10, null]}, "conductivity_over_relaxation_time_by_axis_1e18_per_ohm_m_s": {"a": {"300 K": [0.19, 1.8, 12, null], "600 K": [0.18, 1.7, 12, null], "900 K": [0.16, 1.5, 11, null]}, "c": {"300 K": [0.16, 1.5, 9.9, null], "600 K": [0.15, 1.4, 9.7, null], "900 K": [0.13, 1.3, 9.0, null]}}, "undoped_seebeck_coefficient_microvolt_per_K": {"900 K": -640}, "undoped_seebeck_coefficient_with_scattering_by_density_of_states_microvolt_per_K": {"900 K": -898}, "undoped_seebeck_coefficient_by_axis_microvolt_per_K": {"a": {"900 K": -674}, "c": {"900 K": -562}}, "undoped_conductivity_over_relaxation_time_1e18_per_ohm_m_s": {"900 K": 0.00022}, "undoped_conductivity_over_relaxation_time_by_axis_1e18_per_ohm_m_s": {"a": {"900 K": 0.00023}, "c": {"900 K": 0.0002}}, "undoped_carriers_of_each_sign_per_cm3": {"900 K": 1200000000000000.0}, "fermi_level_above_the_conduction_band_bottom_eV": {"300 K": [0.0, 0.1, 0.41, null], "600 K": [-0.07, 0.08, 0.39, null], "900 K": [-0.16, 0.04, 0.35, null]}, "conductivity_mass_in_electron_masses": {"300 K": [0.15, 0.17, 0.25, null], "600 K": [0.17, 0.18, 0.26, null], "900 K": [0.19, 0.2, 0.27, null]}, "seebeck_mass_in_electron_masses": {"300 K": [0.14, 0.15, 0.2, null], "600 K": [0.15, 0.15, 0.23, null], "900 K": [0.16, 0.17, 0.26, null]}, "highest_power_factor_over_relaxation_time_1e10_W_per_m_K2_s": {"300 K": 1.9, "600 K": 7.4, "900 K": 15}, "doping_at_that_power_factor_per_cm3": {"300 K": 2e+20, "600 K": 2e+20, "900 K": 2e+20}, "seebeck_coefficient_at_that_power_factor_microvolt_per_K": {"300 K": -34, "600 K": -65, "900 K": -90}, "with_a_coefficient_of_at_least_100_microvolt_per_K": {"highest_power_factor_over_relaxation_time_1e10_W_per_m_K2_s": {"300 K": 1.5, "600 K": 4.1, "900 K": 11}, "doping_at_that_power_factor_per_cm3": {"300 K": 5e+18, "600 K": 1e+19, "900 K": 1e+20}, "seebeck_coefficient_at_that_power_factor_microvolt_per_K": {"300 K": -135, "600 K": -135, "900 K": -100}}, "gap_of_these_bands_eV": 1.63}, "ground_state": {"method": "r²SCAN", "program": "dft", "energy_above_hull_meV_per_atom": 51, "magnetic_order": "none"}, "notes_on_the_results": {"notes": ["The bands are r²SCAN's, corrected by a fit to HSE06's own levels at 48 k-points. Near the edges the fit misses a point that is left out of it by about 9 meV, on average.", "The bands have a gap of 1.63 eV, against a gap of 0.91 eV in r²SCAN with spin–orbit coupling.", "Within 0.3 eV of their bottom, the conduction bands have minima at Γ (one valley).", "The undoped values hang on the gap, and the coefficient above all on the assumption that electrons and holes have the same relaxation time. At 900 K they hold only for a perfect crystal, since a real one's defects can outnumber so few carriers. At 900 K the coefficient can be tens of μV/K off, since the sums count no state over 18 kT from the Fermi level. At 300 and 600 K the gap is too wide for the sums to give them.", "A null Seebeck coefficient at one doping is where the Fermi level would lie over 0.5 eV beyond the gap, which wasn't calculated.", "The highest power factor is sought among the dopings of 10¹⁷ to 10²¹ per cm³ that give the coefficient the carriers' own sign, and leave the Fermi level within 0.5 eV of the gap. At 300, 600 and 900 K it is still rising at one of those limits. At 300, 600 and 900 K its coefficient is under 100 μV/K in size, so the carriers' own conduction of heat would leave a poor thermoelectric."]}, "run_times": {"this_property": ["r²SCAN+SOC single point with band energies, 9 runs (8 atoms, 128 k-points): from 11 s (bands at 4 k-points) to 31 s (bands at 75 k-points) on 16 vCPUs (AMD EPYC), summing to 3.0 min.", "Gaussian-process model of a hybrid's correction to the bands, 4 runs: 2 s each on 4 vCPUs (AMD EPYC), summing to 8 s.", "HSE06+SOC single point with band energies, 3 runs (8 atoms, 3×3×3 k-mesh, light settings): from 91 s (bands at 12 k-points) to 2.3 min (bands at 18 k-points) on 16 vCPUs (AMD EPYC), summing to 5.4 min.", "BoltzTraP2, band interpolation and Boltzmann transport (8 atoms, 10 bands, 283 irreducible k-points): 19 s on 4 vCPUs (AMD EPYC).", "BoltzTraP2, band interpolation and search for valleys (8 atoms, 10 bands, 283 irreducible k-points): 17 s on 4 vCPUs (AMD EPYC).", "Together these used 2.3 vCPU-hours."]}}